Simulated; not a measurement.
{"formula": "Ba6PtAu2Zn", "space_group": "R3", "property": "electric field gradients and quadrupole couplings", "method": {"name": "r²SCAN", "program": "dft", "known_error": "These runs use's own PAW data, which differ from the ground state's."}, "notes": ["The gradients are for atoms at rest. Vzz is the tensor's principal value of largest size. A coupling is the size of eQVzz/h, for the isotope's tabulated quadrupole moment Q (Stone, IAEA, INDC(NDS)-0833, 2021). A site's number counts its element's sites in the structure's order.", "Spin–orbit coupling is left out, which can move the gradients at and beside Pt and Au. In our tests it moved some heavy elements' by next to nothing, and Bi's in Bi₂Se₃ by over half.", "We haven't compared a gradient at Pt with measurement, so the known error doesn't cover it."], "caution": "Some of these results are doubtful; see the notes after them.", "structure": {"cell": {"a": 8.17, "c": 22.769}, "sites": [["Ba", "9b", 0.004, 0.3239, 0], ["Ba", "9b", 0.0109, 0.6972, 0.8396], ["Pt", "3a", 0, 0, 0.9237], ["Au", "3a", 0, 0, 0.2531], ["Au", "3a", 0, 0, 0.7445], ["Zn", "3a", 0, 0, 0.4246]], "relaxed_in": "r²SCAN", "starting_structure": "a calculated one from the Alexandria database"}, "values": {"sites": {"Ba1": {"Vzz_1e21_V_per_m2": 6.33, "asymmetry": 0.74, "isotope": "137Ba", "quadrupole_coupling_size_MHz": 36.1, "highest_NQR_line_MHz": 19.6}, "Ba2": {"Vzz_1e21_V_per_m2": 5.49, "asymmetry": 0.15, "isotope": "137Ba", "quadrupole_coupling_size_MHz": 31.3, "highest_NQR_line_MHz": 15.7}, "Pt": {"Vzz_1e21_V_per_m2": -0.23, "asymmetry": 0.0}, "Au1": {"Vzz_1e21_V_per_m2": -7.09, "asymmetry": 0.0, "Vzz_axis": "along c", "isotope": "197Au", "quadrupole_coupling_size_MHz": 93.8, "highest_NQR_line_MHz": 46.9}, "Au2": {"Vzz_1e21_V_per_m2": 4.49, "asymmetry": 0.0, "Vzz_axis": "along c", "isotope": "197Au", "quadrupole_coupling_size_MHz": 59.4, "highest_NQR_line_MHz": 29.7}, "Zn": {"Vzz_1e21_V_per_m2": 0.96, "asymmetry": 0.0, "isotope": "67Zn", "quadrupole_coupling_size_MHz": 2.83, "highest_NQR_line_MHz": 0.848}}}, "ground_state": {"method": "r²SCAN", "program": "dft", "energy_above_hull_meV_per_atom": 53, "magnetic_order": "none"}, "notes_on_the_results": {"notes": ["By Löwdin's projections in the DFT code, Au1's d orbitals hold 9.71 electrons, and dxy + dx²−y² − (dxz + dyz)/2 − dz² is −0.01, with z along the axis of Vzz; Au2's d orbitals hold 9.72 electrons, and dxy + dx²−y² − (dxz + dyz)/2 − dz² is 0.00, with z along the axis of Vzz. These counts move charge from anions to cations, so they compare only between sites with like neighbours, and to about 0.03 electron. A positive imbalance makes Vzz more positive, but uneven p orbitals, which aren't counted, often outweigh it.", "The gradient at Pt is what is left of large parts that cancel.", "The gradient at Au1 and Au2 is less sure than the known error says. Those of linear gold(I) were 11 to 38% too small, and those of square-planar gold(III) up to 1.9 mm/s off, most of all where the measured one is near zero.", "At Ba1, Ba2, Pt and Zn, a coarser mesh of k-points may change the gradient by up to a quarter, or by 0.04 × 10²¹ V/m² where it is small."]}, "run_times": {"this_property": ["r²SCAN single point with electric field gradients (10 atoms, 10×10×10 k-mesh): 2.2 min on 16 vCPUs (Intel Xeon).", "r²SCAN single point with electric field gradients on a coarser k-mesh as a check (10 atoms, 448 k-points): 99 s on 4 vCPUs (Intel Xeon).", "r²SCAN single point (10 atoms, 6×6×6 k-mesh): 24 s on 16 vCPUs (AMD EPYC).", "Together these used 48 vCPU-minutes."]}}